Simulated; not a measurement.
{"formula": "HfFe2Pd8", "space_group": "C2/m", "property": "orbital make-up of the electronic states", "method": {"name": "r²SCAN, with Löwdin's projections of the states", "program": "our DFT code", "known_error": "In our tests on 61 crystals, our DFT code and VASP agreed within 0.05 eV on a centre and 1 point on a share nine times in ten, but another choice of orbitals often changes a share by 10 to 60% of itself, and typically moves a centre by 0.1 eV, or by 0.3 for an early metal's d and 0.7 for a metal's p."}, "notes": ["Our DFT code projects the states on free atoms' orbitals, made orthogonal by Löwdin's method, and our own script averages over energy, so counts and shares are approximate.", "A shell's centre is the mean energy of the middle 80% of its filled states, over all its element's atoms, and its marks are the means around their 10% and 90% points. Its count includes its share of the bonds, so a formally empty shell has one too.", "Energies are from the Fermi level, and states are counted down to −12 eV, or −17 for Hf 5d. A shell may have gaps between its marks, so its centre is a mean and needn't be a level. Weight in a distant band can pull a mark far out, and the centre too.", "Densities of states are of both spins, and are converged to about 5%, except beside narrow peaks and in dips. Those at the Fermi level are averaged over about 0.1 eV, so beside a steep edge they take in its tail.", "The rest of the states lies in shells that aren't named, such as most elements' outer s, or in no orbital, as between the atoms. Most metals' empty p shells aren't projected on, so their neighbours' counts and shares take in part of that weight.", "These states are calculated without spin–orbit coupling, which would split Hf 5d.", "The remaining notes are on the crystal's structure and ground state.", "r²SCAN puts the magnetic metals Cr, Fe and Co too low in energy beside many of their compounds, so one that has been made can seem unstable, most of all where that element is among its competing phases.", "r²SCAN can give a metal moments that are too large, or that the real one lacks, and can choose the wrong order."], "structure": {"cell": {"a": 13.867, "b": 3.981, "c": 6.258, "beta": 107.85}, "sites": [["Hf", "2a", 0, 0, 0], ["Fe", "4i", 0.2776, 0, 0.3493], ["Pd", "4i", 0.1037, 0, 0.4616], ["Pd", "4i", 0.1819, 0, 0.9204], ["Pd", "4i", 0.3554, 0, 0.7998], ["Pd", "4i", 0.4563, 0, 0.2724]], "relaxed_in": "r²SCAN", "starting_structure": "a calculated one from the Alexandria database"}, "values": {"filled_shells": {"Hf 5d": {"electrons_per_atom": 2.7, "centre_eV": -3.29, "lower_mark_eV": -5.3, "upper_mark_eV": -0.7}, "Fe 3d": {"electrons_per_atom": 6.4, "centre_eV": -3.86, "lower_mark_eV": -5.5, "upper_mark_eV": -1.1}, "Pd 4d": {"electrons_per_atom": 9.3, "centre_eV": -3.11, "lower_mark_eV": -5.1, "upper_mark_eV": -1.2}}, "states_at_the_fermi_level_per_eV_per_atom": 0.55, "mean_states_per_eV_per_atom_in_ranges_from_the_fermi_level": {"−1.5 to 0 eV": 0.9, "−0.3 to 0 eV": 0.52, "0 to 0.3 eV": 0.54, "0 to 1.5 eV": 0.72}, "shares_at_the_fermi_level_percent": {"Pd 4d": 36, "Fe 3d": 27, "Hf 5d": 9, "the rest": 28}, "states_at_the_fermi_level_per_eV_per_atom_of_its_element": {"Hf 5d": 0.54, "Fe 3d": 0.82, "Pd 4d": 0.27}}, "ground_state": {"method": "r²SCAN", "program": "our DFT code", "energy_above_hull_meV_per_atom": 49, "magnetic_order": "ferromagnetic"}, "notes_on_the_results": {"notes": ["Within 1.5 eV of the Fermi level the density of states, per eV and atom and averaged over about 0.1 eV, is highest (1.55) at −1.45 eV. Within 1.5 eV of the Fermi level it is lowest (0.48) at −0.25 eV."]}, "run_times": {"this_property": ["Our DFT code, r²SCAN single point with density of states (11 atoms, 486 k-points, 3,179-point k-mesh for the density of states, spin-polarised): 2.9 min on 16 vCPUs (AMD EPYC)."]}}